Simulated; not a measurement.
{"material": "amorphous B₀.₇Sc₀.₃O₁.₅ on AlGaAs₂", "family": "amorphous insulators on silicon, germanium and other cubic channels", "design": {"channel": "AlGaAs2", "host": "B", "guest": "Sc", "share": 0.3, "nitrogen": 0}, "what": "one periodic stack of amorphous B₀.₇Sc₀.₃O₁.₅ and AlGaAs₂(001), with two interfaces", "formula": "Al24Ga24Sc18As40B42O102", "method": "A stack is periodic, with two abrupt interfaces on AlGaAs₂(001), and has no native oxide, interlayer, hydrogen or fixed charge. Both of the channel's faces end in Al and Ga. The insulator has just enough extra anions to take the electrons of the faces' cut bonds. The channel is an unstrained, ordered cell of eight atoms, and not a random alloy. The insulator was melted and quenched between the faces by the learned potential PET-MAD, with every mass set to 25 u, under restraints that keep the channel whole, its back bonds free of anions, the anions apart and the film unpolarised. Then r²SCAN relaxed it for up to about eight steps at one k-point, with the channel's inner planes held, and lined up the two sides by the potentials at their atoms. The insulator's edges are medians over 6 cells of the glass alone, which PET-MAD quenched and r²SCAN relaxed. They are from PBE0 with 1/ε∞ of exact exchange, in one snapshot of PET-MAD's zero-point and 300 K vibrations. The channel's edges are HSE06's at r²SCAN's lattice, with the valence edge raised as spin–orbit coupling raises r²SCAN's. The code is our DFT code, but for the channel's lattice and spin–orbit shift and the glass's ε∞, which are VASP's.", "check_against_measurements": {"summary": "This method failed its check, against internal photoemission from one group on 12 channels and photoemission from seven groups on silicon. Between channels, a change in the insulator's conduction edge over the channel's valence edge was 0.68 eV off (root mean square), where 0.5 was allowed and predicting no change gives 0.70. A change of insulator was 0.69 eV off for electrons, against 0.64, and 0.87 for holes, against 0.92. Without silica, both were about twice as far off as predicting no change. Against internal photoemission, the conduction edges of insulators other than silica lay 0.5 eV too low on silicon, on average, and 0.5 eV too high on germanium. Barriers for holes were 0.7 eV too high on average, and Al₂O₃'s and HfO₂'s on silicon 0.9 to 2.3 eV too high. Nine of the alloy channels weren't compared, SiGe among them. The channel's gap, which the barrier for electrons subtracts, is unchecked, as are the density, the permittivity and the bonds.", "properties": {}}, "caveats": ["The potential feels no long-range field, and it sets where the ions near the interface end up, and so the interface's dipole. Melting eight pairs again in r²SCAN moved their mean barriers by up to 0.7 eV, and the standard errors leave that out.", "A stack has a gap if r²SCAN gives it over 0.3 eV at its one k-point. The others are averaged in, and the mean is unsound if they are the majority.", "By our own rule, a cell is partly crystallised if its cations' strongest Bragg peak is over half a perfect crystal's. Glassy ones have 0.15 to 0.4 of it, and some lie between.", "The hybrid's gaps of these glasses can miss those of real films by about 2 eV either way. Silica's is 9.9 eV against a measured 8.9 (Afanas'ev and Stesmans, 2000)."], "this_stack": {"electron_barrier_ev": 1.994, "hole_barrier_ev": 4.504, "r2scan_gap_at_one_k_point_ev": 1.911}, "mean_of_all_stacks": {"electron_barrier_ev": 2.104, "hole_barrier_ev": 4.394, "percent_with_a_gap": 100.0}, "partly_crystallised": false, "strongest_bragg_peak_of_the_cations": 0.158, "mean_atom_of_the_channel_faces": {"bonds_to_insulator_anions": 2.25, "bonds_to_insulator_cations": 0.188, "bonds_along_the_face": 0.0, "share_with_under_four_bonds": 0.0}, "largest_force_left_ev_angstrom": 0.174, "quench_ps": 14.1, "structure_from_learned_potential": {"lattice_angstrom": [[11.347, 0.0, 0.0], [0.0, 11.347, 0.0], [0.0, 0.0, 34.508]], "sites_fractional": [["Al", 0.0371, 0.0317, 0.415], ["Ga", 0.2345, 0.2545, 0.4069], ["Al", 0.9764, 0.498, 0.4188], ["Ga", 0.2294, 0.7133, 0.412], ["Al", 0.4696, 0.0359, 0.4315], ["Ga", 0.7685, 0.2565, 0.4033], ["Al", 0.5291, 0.5367, 0.4117], ["Ga", 0.748, 0.7361, 0.4089], ["As", 0.1172, 0.3892, 0.3681], ["As", 0.3744, 0.1249, 0.3738], ["As", 0.1244, 0.8712, 0.3751], ["As", 0.3804, 0.628, 0.3691], ["As", 0.6189, 0.375, 0.371], ["As", 0.8883, 0.1177, 0.3671], ["As", 0.619, 0.881, 0.3759], ["As", 0.8799, 0.6204, 0.368], ["Al", 0.0054, 0.2532, 0.3278], ["Ga", 0.2515, 0.9968, 0.3313], ["Al", 0.9999, 0.7515, 0.3295], ["Ga", 0.2518, 0.5003, 0.3286], ["Al", 0.4973, 0.2466, 0.33], ["Ga", 0.7457, 0.991, 0.3311], ["Al", 0.5074, 0.7589, 0.3303], ["Ga", 0.7496, 0.499, 0.3288], ["As", 0.1246, 0.125, 0.2877], ["As", 0.3754, 0.375, 0.2877], ["As", 0.1246, 0.625, 0.2877], ["As", 0.3754, 0.875, 0.2877], ["As", 0.6246, 0.125, 0.2877], ["As", 0.8754, 0.375, 0.2877], ["As", 0.6246, 0.625, 0.2877], ["As", 0.8754, 0.875, 0.2877], ["Al", 0.0, 0.0, 0.2466], ["Ga", 0.25, 0.25, 0.2466], ["Al", 0.0, 0.5, 0.2466], ["Ga", 0.25, 0.75, 0.2466], ["Al", 0.5, 0.0, 0.2466], ["Ga", 0.75, 0.25, 0.2466], ["Al", 0.5, 0.5, 0.2466], ["Ga", 0.75, 0.75, 0.2466], ["As", 0.1246, 0.375, 0.2055], ["As", 0.3754, 0.125, 0.2055], ["As", 0.1246, 0.875, 0.2055], ["As", 0.3754, 0.625, 0.2055], ["As", 0.6246, 0.375, 0.2055], ["As", 0.8754, 0.125, 0.2055], ["As", 0.6246, 0.875, 0.2055], ["As", 0.8754, 0.625, 0.2055], ["Al", 0.0, 0.25, 0.1644], ["Ga", 0.25, 0.0, 0.1644], ["Al", 0.0, 0.75, 0.1644], ["Ga", 0.25, 0.5, 0.1644], ["Al", 0.5, 0.25, 0.1644], ["Ga", 0.75, 0.0, 0.1644], ["Al", 0.5, 0.75, 0.1644], ["Ga", 0.75, 0.5, 0.1644], ["As", 0.1246, 0.125, 0.1233], ["As", 0.3754, 0.375, 0.1233], ["As", 0.1246, 0.625, 0.1233], ["As", 0.3754, 0.875, 0.1233], ["As", 0.6246, 0.125, 0.1233], ["As", 0.8754, 0.375, 0.1233], ["As", 0.6246, 0.625, 0.1233], ["As", 0.8754, 0.875, 0.1233], ["Al", 0.0038, 0.996, 0.0816], ["Ga", 0.2441, 0.2561, 0.0834], ["Al", 0.0022, 0.5002, 0.0833], ["Ga", 0.2572, 0.7475, 0.0796], ["Al", 0.5004, 0.9962, 0.0807], ["Ga", 0.7549, 0.2418, 0.0839], ["Al", 0.4969, 0.5012, 0.0838], ["Ga", 0.7456, 0.7582, 0.0816], ["As", 0.1146, 0.3718, 0.0416], ["As", 0.3762, 0.1359, 0.045], ["As", 0.1387, 0.8841, 0.0389], ["As", 0.3742, 0.607, 0.0386], ["As", 0.6233, 0.3692, 0.0458], ["As", 0.8721, 0.1165, 0.0432], ["As", 0.615, 0.8671, 0.0354], ["As", 0.8918, 0.6419, 0.0445], ["Al", 0.9984, 0.2341, 0.0011], ["Ga", 0.2259, 0.0577, 0.002], ["Al", 0.0455, 0.7335, 0.0003], ["Ga", 0.2371, 0.4775, 0.9955], ["Al", 0.4729, 0.2808, 0.0039], ["Ga", 0.7609, 0.9879, 0.9995], ["Al", 0.5178, 0.702, 0.9963], ["Ga", 0.7463, 0.5164, 0.0191], ["O", 0.6561, 0.3459, 0.4832], ["O", 0.1986, 0.42, 0.6248], ["O", 0.8319, 0.8325, 0.7844], ["O", 0.7215, 0.5864, 0.8358], ["O", 0.2744, 0.1946, 0.5175], ["O", 0.9925, 0.0122, 0.4623], ["Sc", 0.8097, 0.6923, 0.8813], ["B", 0.2334, 0.2829, 0.5414], ["Sc", 0.5871, 0.5433, 0.6342], ["O", 0.2334, 0.301, 0.9017], ["O", 0.2936, 0.8543, 0.8577], ["B", 0.7727, 0.5299, 0.5619], ["O", 0.3119, 0.2904, 0.4579], ["O", 0.0108, 0.0624, 0.6391], ["O", 0.3642, 0.6199, 0.5304], ["O", 0.3118, 0.0813, 0.953], ["O", 0.6464, 0.9212, 0.5443], ["Sc", 0.7511, 0.4874, 0.4646], ["B", 0.8697, 0.7777, 0.6028], ["O", 0.4074, 0.1042, 0.4757], ["O", 0.7079, 0.0876, 0.9616], ["B", 0.3782, 0.8172, 0.4679], ["O", 0.116, 0.4641, 0.8789], ["O", 0.4364, 0.8927, 0.6462], ["O", 0.1814, 0.8802, 0.5278], ["Sc", 0.8962, 0.0474, 0.5919], ["O", 0.6397, 0.6069, 0.9844], ["B", 0.3826, 0.9398, 0.8607], ["O", 0.3176, 0.879, 0.9448], ["O", 0.0022, 0.7493, 0.4952], ["B", 0.9017, 0.8303, 0.9468], ["O", 0.171, 0.4587, 0.9429], ["O", 0.7954, 0.1734, 0.4526], ["O", 0.5087, 0.4972, 0.7371], ["Sc", 0.4435, 0.5571, 0.7851], ["O", 0.6608, 0.5433, 0.579], ["Sc", 0.37, 0.2432, 0.9293], ["O", 0.7828, 0.4782, 0.9639], ["O", 0.9451, 0.4545, 0.8377], ["B", 0.2515, 0.9211, 0.5573], ["B", 0.1907, 0.6698, 0.767], ["Sc", 0.9709, 0.2441, 0.4596], ["Sc", 0.3632, 0.4584, 0.4943], ["O", 0.104, 0.1413, 0.9847], ["O", 0.0362, 0.081, 0.555], ["O", 0.1462, 0.6257, 0.9849], ["O", 0.696, 0.6118, 0.9167], ["B", 0.6979, 0.1096, 0.4613], ["O", 0.4505, 0.5067, 0.4524], ["B", 0.7003, 0.567, 0.9509], ["Sc", 0.6188, 0.9187, 0.8154], ["B", 0.6244, 0.4858, 0.7311], ["O", 0.3613, 0.3551, 0.9781], ["O", 0.7064, 0.4653, 0.7587], ["B", 0.5063, 0.807, 0.6314], ["B", 0.63, 0.1623, 0.6024], ["O", 0.8612, 0.38, 0.4298], ["O", 0.4801, 0.296, 0.8851], ["O", 0.5469, 0.6793, 0.8076], ["O", 0.1523, 0.6547, 0.7303], ["Sc", 0.359, 0.0178, 0.6172], ["O", 0.709, 0.2936, 0.9446], ["O", 0.2266, 0.8972, 0.5954], ["O", 0.4424, 0.798, 0.5018], ["O", 0.6929, 0.0788, 0.8278], ["O", 0.6787, 0.0546, 0.498], ["O", 0.8764, 0.5199, 0.5779], ["B", 0.3363, 0.9886, 0.9299], ["O", 0.9377, 0.8785, 0.6044], ["Sc", 0.5012, 0.0591, 0.5319], ["O", 0.6609, 0.6008, 0.4299], ["O", 0.6115, 0.097, 0.4352], ["O", 0.5542, 0.8353, 0.5949], ["B", 0.7346, 0.9791, 0.524], ["B", 0.4577, 0.6905, 0.5199], ["O", 0.6802, 0.7825, 0.8479], ["B", 0.1412, 0.6708, 0.691], ["O", 0.4166, 0.896, 0.4421], ["O", 0.908, 0.5853, 0.4613], ["Sc", 0.1027, 0.6184, 0.9256], ["O", 0.6155, 0.2769, 0.6129], ["O", 0.8472, 0.9707, 0.5337], ["O", 0.7342, 0.1036, 0.5998], ["O", 0.2099, 0.0412, 0.6521], ["O", 0.8633, 0.5656, 0.7067], ["O", 0.7388, 0.295, 0.8244], ["O", 0.9976, 0.4893, 0.633], ["O", 0.1218, 0.5894, 0.4301], ["Sc", 0.7977, 0.4578, 0.8063], ["O", 0.5324, 0.2051, 0.9634], ["B", 0.804, 0.3537, 0.9577], ["B", 0.9975, 0.4926, 0.8695], ["B", 0.8926, 0.7346, 0.794], ["O", 0.836, 0.7808, 0.4531], ["O", 0.95, 0.5733, 0.8959], ["B", 0.0708, 0.7296, 0.8275], ["O", 0.319, 0.2419, 0.6161], ["O", 0.9706, 0.2372, 0.5145], ["O", 0.2774, 0.7507, 0.4626], ["O", 0.3531, 0.9882, 0.5542], ["O", 0.0037, 0.758, 0.9513], ["O", 0.131, 0.7208, 0.8627], ["B", 0.464, 0.3618, 0.856], ["Sc", 0.0092, 0.934, 0.5099], ["O", 0.4393, 0.7124, 0.953], ["O", 0.2877, 0.6225, 0.7822], ["O", 0.3069, 0.3771, 0.5491], ["O", 0.066, 0.4084, 0.4546], ["B", 0.2182, 0.2963, 0.6284], ["O", 0.4604, 0.9536, 0.833], ["B", 0.1103, 0.4968, 0.6427], ["O", 0.7901, 0.5265, 0.6419], ["O", 0.1167, 0.7771, 0.676], ["B", 0.2384, 0.7653, 0.8746], ["O", 0.5292, 0.6986, 0.6461], ["O", 0.9482, 0.7313, 0.8304], ["Sc", 0.0993, 0.8921, 0.6359], ["O", 0.7579, 0.7852, 0.5862], ["O", 0.8459, 0.8296, 0.9129], ["B", 0.5822, 0.3376, 0.5126], ["O", 0.8901, 0.6343, 0.7713], ["O", 0.1272, 0.2369, 0.6456], ["Sc", 0.1758, 0.6943, 0.5179], ["B", 0.3505, 0.7661, 0.936], ["B", 0.6528, 0.1895, 0.9562], ["O", 0.3818, 0.011, 0.8938], ["O", 0.275, 0.7083, 0.9088], ["B", 0.3317, 0.1961, 0.4819], ["B", 0.134, 0.5058, 0.4597], ["B", 0.1742, 0.3995, 0.9079], ["O", 0.5292, 0.2415, 0.5296], ["O", 0.5201, 0.1062, 0.5907], ["O", 0.4498, 0.4291, 0.8277], ["O", 0.8714, 0.8842, 0.9806], ["O", 0.7606, 0.7364, 0.7278], ["O", 0.1977, 0.5258, 0.4917], ["B", 0.6439, 0.679, 0.8294], ["O", 0.1689, 0.6395, 0.5703], ["O", 0.5696, 0.6571, 0.5275], ["B", 0.6569, 0.8433, 0.5763], ["O", 0.1077, 0.1674, 0.4273], ["O", 0.7391, 0.5309, 0.5228], ["O", 0.4454, 0.4743, 0.6099], ["B", 0.7161, 0.1868, 0.8257], ["O", 0.6647, 0.5009, 0.6919], ["B", 0.6123, 0.5466, 0.5385], ["B", 0.7799, 0.5293, 0.6805], ["B", 0.743, 0.8239, 0.7551], ["Sc", 0.4636, 0.3106, 0.5864], ["Sc", 0.2909, 0.5316, 0.5836], ["B", 0.0437, 0.1944, 0.5416], ["B", 0.1171, 0.1166, 0.6461], ["B", 0.837, 0.6454, 0.7345], ["O", 0.6485, 0.89, 0.7599], ["O", 0.1619, 0.5721, 0.6682], ["O", 0.1267, 0.2721, 0.5579], ["O", 0.5374, 0.4438, 0.5308], ["O", 0.9072, 0.3132, 0.9699], ["O", 0.1161, 0.7366, 0.792], ["B", 0.9159, 0.7069, 0.4697], ["O", 0.9174, 0.6822, 0.6193], ["B", 0.9004, 0.5559, 0.6179]]}, "structure_after_r2scan": {"lattice_angstrom": [[11.347, 0.0, 0.0], [0.0, 11.347, 0.0], [0.0, 0.0, 34.508]], "sites_fractional": [["Al", 0.0335, 0.034, 0.4134], ["Ga", 0.2321, 0.2578, 0.4057], ["Al", 0.975, 0.4992, 0.4169], ["Ga", 0.2259, 0.7152, 0.4107], ["Al", 0.466, 0.0385, 0.4301], ["Ga", 0.7652, 0.2593, 0.4026], ["Al", 0.5259, 0.5379, 0.4106], ["Ga", 0.7446, 0.7374, 0.4079], ["As", 0.1157, 0.3904, 0.3672], ["As", 0.3705, 0.1272, 0.3731], ["As", 0.1219, 0.8725, 0.3747], ["As", 0.3778, 0.6305, 0.3686], ["As", 0.616, 0.3761, 0.3709], ["As", 0.8846, 0.1197, 0.3671], ["As", 0.6166, 0.8825, 0.376], ["As", 0.8769, 0.6225, 0.3675], ["Al", 0.0041, 0.2524, 0.3275], ["Ga", 0.2503, 0.9967, 0.3309], ["Al", 0.9994, 0.7515, 0.3291], ["Ga", 0.252, 0.5015, 0.3281], ["Al", 0.4963, 0.2466, 0.3296], ["Ga", 0.744, 0.9908, 0.3308], ["Al", 0.507, 0.7597, 0.33], ["Ga", 0.7485, 0.4985, 0.3286], ["As", 0.1246, 0.125, 0.2877], ["As", 0.3754, 0.375, 0.2877], ["As", 0.1246, 0.625, 0.2877], ["As", 0.3754, 0.875, 0.2877], ["As", 0.6246, 0.125, 0.2877], ["As", 0.8754, 0.375, 0.2877], ["As", 0.6246, 0.625, 0.2877], ["As", 0.8754, 0.875, 0.2877], ["Al", 0.0, 0.0, 0.2466], ["Ga", 0.25, 0.25, 0.2466], ["Al", 0.0, 0.5, 0.2466], ["Ga", 0.25, 0.75, 0.2466], ["Al", 0.5, 0.0, 0.2466], ["Ga", 0.75, 0.25, 0.2466], ["Al", 0.5, 0.5, 0.2466], ["Ga", 0.75, 0.75, 0.2466], ["As", 0.1246, 0.375, 0.2055], ["As", 0.3754, 0.125, 0.2055], ["As", 0.1246, 0.875, 0.2055], ["As", 0.3754, 0.625, 0.2055], ["As", 0.6246, 0.375, 0.2055], ["As", 0.8754, 0.125, 0.2055], ["As", 0.6246, 0.875, 0.2055], ["As", 0.8754, 0.625, 0.2055], ["Al", 0.0, 0.25, 0.1644], ["Ga", 0.25, 0.0, 0.1644], ["Al", 0.0, 0.75, 0.1644], ["Ga", 0.25, 0.5, 0.1644], ["Al", 0.5, 0.25, 0.1644], ["Ga", 0.75, 0.0, 0.1644], ["Al", 0.5, 0.75, 0.1644], ["Ga", 0.75, 0.5, 0.1644], ["As", 0.1246, 0.125, 0.1233], ["As", 0.3754, 0.375, 0.1233], ["As", 0.1246, 0.625, 0.1233], ["As", 0.3754, 0.875, 0.1233], ["As", 0.6246, 0.125, 0.1233], ["As", 0.8754, 0.375, 0.1233], ["As", 0.6246, 0.625, 0.1233], ["As", 0.8754, 0.875, 0.1233], ["Al", 0.0021, 0.9976, 0.0813], ["Ga", 0.2442, 0.2557, 0.0832], ["Al", 0.0015, 0.5003, 0.0828], ["Ga", 0.255, 0.7496, 0.0798], ["Al", 0.4993, 0.997, 0.0804], ["Ga", 0.7543, 0.2429, 0.084], ["Al", 0.4954, 0.5024, 0.0834], ["Ga", 0.7445, 0.7586, 0.0816], ["As", 0.1137, 0.3705, 0.0406], ["As", 0.3754, 0.1364, 0.0431], ["As", 0.1382, 0.8867, 0.0378], ["As", 0.3708, 0.6092, 0.0378], ["As", 0.6218, 0.3696, 0.0449], ["As", 0.8708, 0.119, 0.0421], ["As", 0.6129, 0.8672, 0.0347], ["As", 0.8906, 0.6428, 0.0433], ["Al", 0.997, 0.2351, 0.9993], ["Ga", 0.223, 0.0612, 0.0], ["Al", 0.0422, 0.7366, 0.9996], ["Ga", 0.2351, 0.4801, 0.9949], ["Al", 0.4711, 0.2835, 0.0027], ["Ga", 0.7575, 0.9904, 0.9993], ["Al", 0.5131, 0.7051, 0.9953], ["Ga", 0.7438, 0.518, 0.0185], ["O", 0.6482, 0.3506, 0.4818], ["O", 0.1925, 0.4288, 0.6247], ["O", 0.8175, 0.8212, 0.7835], ["O", 0.71, 0.5885, 0.834], ["O", 0.2662, 0.2009, 0.5157], ["O", 0.9879, 0.0164, 0.4611], ["Sc", 0.7975, 0.6903, 0.8822], ["B", 0.2271, 0.2879, 0.5404], ["Sc", 0.5787, 0.548, 0.6329], ["O", 0.2313, 0.3045, 0.8993], ["O", 0.2851, 0.8534, 0.8561], ["B", 0.7638, 0.5387, 0.5606], ["O", 0.3123, 0.2961, 0.4568], ["O", 0.0017, 0.0733, 0.6384], ["O", 0.3578, 0.6264, 0.5292], ["O", 0.3111, 0.0865, 0.95], ["O", 0.6381, 0.9261, 0.5438], ["Sc", 0.7499, 0.4894, 0.463], ["B", 0.8585, 0.7858, 0.604], ["O", 0.402, 0.1075, 0.4749], ["O", 0.7016, 0.0877, 0.9608], ["B", 0.3705, 0.8231, 0.4671], ["O", 0.1028, 0.4615, 0.8783], ["O", 0.4259, 0.8982, 0.6444], ["O", 0.1749, 0.8873, 0.5265], ["Sc", 0.8875, 0.0543, 0.5912], ["O", 0.6348, 0.6088, 0.9834], ["B", 0.3748, 0.9385, 0.8582], ["O", 0.313, 0.8832, 0.9421], ["O", 0.9984, 0.7537, 0.4936], ["B", 0.8966, 0.8312, 0.9464], ["O", 0.1703, 0.4614, 0.9412], ["O", 0.7905, 0.1778, 0.4525], ["O", 0.4961, 0.5082, 0.734], ["Sc", 0.4385, 0.5679, 0.7835], ["O", 0.652, 0.5524, 0.5776], ["Sc", 0.3683, 0.2511, 0.9286], ["O", 0.7744, 0.4775, 0.9627], ["O", 0.9298, 0.4551, 0.8379], ["B", 0.2422, 0.9297, 0.5561], ["B", 0.1835, 0.678, 0.7671], ["Sc", 0.9689, 0.2451, 0.4578], ["Sc", 0.3581, 0.4635, 0.4926], ["O", 0.1018, 0.1433, 0.9812], ["O", 0.0295, 0.0843, 0.5552], ["O", 0.1409, 0.6273, 0.9832], ["O", 0.6826, 0.6052, 0.9151], ["B", 0.6921, 0.1155, 0.461], ["O", 0.4438, 0.5158, 0.4513], ["B", 0.6913, 0.5649, 0.9502], ["Sc", 0.6056, 0.9082, 0.8108], ["B", 0.612, 0.4927, 0.7293], ["O", 0.3595, 0.3583, 0.9766], ["O", 0.6913, 0.4765, 0.758], ["B", 0.4953, 0.8116, 0.6299], ["B", 0.6217, 0.1701, 0.6013], ["O", 0.8591, 0.3828, 0.4283], ["O", 0.4755, 0.3059, 0.8828], ["O", 0.5444, 0.6932, 0.8042], ["O", 0.149, 0.6685, 0.7298], ["Sc", 0.3506, 0.0263, 0.6162], ["O", 0.7121, 0.2908, 0.9409], ["O", 0.2158, 0.9068, 0.5942], ["O", 0.4343, 0.8061, 0.5013], ["O", 0.6843, 0.0722, 0.82], ["O", 0.6707, 0.0604, 0.4978], ["O", 0.8679, 0.5309, 0.5765], ["B", 0.333, 0.9928, 0.9272], ["O", 0.9276, 0.8858, 0.6051], ["Sc", 0.493, 0.065, 0.5305], ["O", 0.6587, 0.6008, 0.4287], ["O", 0.6063, 0.1021, 0.4347], ["O", 0.5401, 0.8384, 0.5927], ["B", 0.7264, 0.9852, 0.5238], ["B", 0.4506, 0.6976, 0.5188], ["O", 0.6716, 0.7846, 0.8483], ["B", 0.1342, 0.6786, 0.6906], ["O", 0.4086, 0.9003, 0.4407], ["O", 0.9049, 0.5884, 0.4599], ["Sc", 0.095, 0.6184, 0.9257], ["O", 0.6084, 0.2856, 0.6111], ["O", 0.8393, 0.9761, 0.5332], ["O", 0.7252, 0.1105, 0.5984], ["O", 0.2009, 0.0504, 0.6513], ["O", 0.8565, 0.5542, 0.706], ["O", 0.726, 0.2894, 0.8189], ["O", 0.9909, 0.4955, 0.6301], ["O", 0.1181, 0.5903, 0.4283], ["Sc", 0.7856, 0.4571, 0.8057], ["O", 0.5315, 0.2133, 0.9611], ["B", 0.8015, 0.3542, 0.9564], ["B", 0.985, 0.4921, 0.8697], ["B", 0.8816, 0.7259, 0.7937], ["O", 0.8328, 0.7845, 0.4518], ["O", 0.9397, 0.5741, 0.8956], ["B", 0.0599, 0.7295, 0.8276], ["O", 0.3107, 0.2504, 0.6151], ["O", 0.97, 0.2384, 0.5129], ["O", 0.271, 0.7547, 0.4617], ["O", 0.3436, 0.9978, 0.5534], ["O", 0.0003, 0.7612, 0.9503], ["O", 0.1206, 0.724, 0.8624], ["B", 0.4627, 0.3724, 0.8541], ["Sc", 0.0007, 0.9379, 0.5086], ["O", 0.4331, 0.7152, 0.9518], ["O", 0.2814, 0.6318, 0.7821], ["O", 0.2999, 0.3828, 0.5479], ["O", 0.0635, 0.4097, 0.4533], ["B", 0.211, 0.3054, 0.6281], ["O", 0.4507, 0.9499, 0.8296], ["B", 0.1013, 0.5032, 0.6422], ["O", 0.7829, 0.5275, 0.6406], ["O", 0.1121, 0.7828, 0.6738], ["B", 0.2292, 0.7671, 0.8741], ["O", 0.5214, 0.7041, 0.6446], ["O", 0.9374, 0.726, 0.8298], ["Sc", 0.0911, 0.9025, 0.6353], ["O", 0.7463, 0.7943, 0.5879], ["O", 0.8385, 0.8263, 0.9126], ["B", 0.575, 0.3434, 0.5114], ["O", 0.8834, 0.6258, 0.7706], ["O", 0.1197, 0.2467, 0.6455], ["Sc", 0.1696, 0.7001, 0.516], ["B", 0.344, 0.7689, 0.935], ["B", 0.6515, 0.1914, 0.9546], ["O", 0.3764, 0.0117, 0.8905], ["O", 0.2667, 0.7103, 0.908], ["B", 0.3279, 0.2012, 0.4809], ["B", 0.1295, 0.5084, 0.4584], ["B", 0.1692, 0.4004, 0.9066], ["O", 0.52, 0.2481, 0.5284], ["O", 0.5117, 0.114, 0.5898], ["O", 0.4523, 0.4387, 0.8251], ["O", 0.8681, 0.888, 0.9795], ["O", 0.7572, 0.727, 0.7255], ["O", 0.1919, 0.5308, 0.4907], ["B", 0.6365, 0.684, 0.8286], ["O", 0.1622, 0.6461, 0.5688], ["O", 0.5632, 0.663, 0.5248], ["B", 0.6459, 0.8493, 0.576], ["O", 0.1062, 0.1689, 0.4258], ["O", 0.7316, 0.536, 0.5216], ["O", 0.4379, 0.4821, 0.6081], ["B", 0.705, 0.1806, 0.8198], ["O", 0.6559, 0.4988, 0.6902], ["B", 0.6052, 0.5529, 0.5366], ["B", 0.7719, 0.5256, 0.6793], ["B", 0.7343, 0.8147, 0.7524], ["Sc", 0.4553, 0.318, 0.5852], ["Sc", 0.2827, 0.5381, 0.5818], ["B", 0.0394, 0.1972, 0.5411], ["B", 0.1084, 0.1264, 0.6457], ["B", 0.8304, 0.6344, 0.7339], ["O", 0.6414, 0.8841, 0.7548], ["O", 0.1475, 0.5756, 0.6695], ["O", 0.1218, 0.2748, 0.5578], ["O", 0.5308, 0.4498, 0.5297], ["O", 0.906, 0.3183, 0.969], ["O", 0.1038, 0.7379, 0.7917], ["B", 0.9117, 0.7099, 0.4682], ["O", 0.9055, 0.6889, 0.6199], ["B", 0.8916, 0.5625, 0.6169]]}, "definitions": "The barrier for holes is the channel's valence edge less the insulator's, and that for electrons is the insulator's conduction edge less the channel's. By our own rule, the glass's valence edge passes over one filled level for every 20 anions, which in oxides usually puts it 0.2 to 0.7 eV under the highest, and with nitrogen can put it further. Its conduction edge passes over up to as many empty levels that are spread over fewer than ten atoms.", "run_times": ["r²SCAN and HSE06 on the channel's crystal in our DFT code (8 atoms): 41 s on 16 vCPUs (AMD EPYC).", "melt, quench and vibrations of the glass with PET-MAD, 6 runs (125 atoms): 2,438 to 2,941 s each on 4 vCPUs (AMD EPYC).", "r²SCAN relaxation of the glass in our DFT code, 6 runs (125 atoms): 363 to 1,267 s each on 16 vCPUs (AMD EPYC, Intel Xeon).", "levels of the glass in our DFT code, once with HSE06 and twice with dielectric-dependent PBE0, 6 runs (125 atoms): 294 to 540 s each on 16 vCPUs (AMD EPYC).", "melt and quench of the insulator on the channel with PET-MAD, 10 runs (250 atoms): 692 to 1,489 s each on 16 vCPUs (AMD EPYC, Intel Xeon).", "r²SCAN relaxation of the stack in our DFT code, 10 runs (250 atoms): 233 to 626 s each on 16 vCPUs (AMD EPYC, Intel Xeon)."]}